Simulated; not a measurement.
{"formula": "Ta4Cr3", "space_group": "P6/mmm", "property": "relaxed structure and formation energy", "method": {"name": "r²SCAN", "program": "dft", "known_error": "On magnetic metals in our tests, it missed measured formation enthalpies by 0.08 eV per atom and volumes by 2% on average. Its competing phases and elements may have used one too. Put on one zero, their energies agreed within 0.13 meV per atom in nine of ten, but about one magnetic run in fifty ended in another state."}, "notes": ["A learned potential took the relaxation's first steps, and DFT finished it. No distortion of lower symmetry was looked for, except any that an order of spins or orbitals brings, so the crystal may be unstable against one.", "The values with spin–orbit coupling rest on a further run, with no atom moved and the spins started along c. All the others leave it out.", "The hull is built from a list of measured and predicted phases of these elements, in the same method. Most of those were relaxed by a learned potential and then loosely by DFT, which in a few left the potential's cell as it was.", "In our tests the cohesive energies of 22 transition metals missed by 0.4 eV per atom on average, and a compound carries its elements' errors in proportion.", "The states at the Fermi level are averaged over about 0.1 eV.", "A label such as Ta1 counts that element's sites, in the structure's order.", "The formation energy is relative to bcc Ta and antiferromagnetic bcc Cr.", "Our list of phases has no other structure of this formula, so none was compared.", "r²SCAN puts the magnetic metals Cr, Fe and Co too low in energy beside many of their compounds, so one that has been made can seem unstable, most of all where that element is among its competing phases. In our tests, the formation energies of CoSb, Co₂P, Zr₂Co, HfCo₂, FeGe, FeSi and Cr₃Si lay about 0.1 to 0.2 eV per atom above measured ones, but those of Pt's alloys with Cr or Fe (CrPt₃, FePt, FePt₃ and Fe₃Pt) lay about as far below.", "r²SCAN can give a metal moments that are too large, or that the real one lacks, and can choose the wrong order."], "caution": "Some of these results are doubtful; see the notes after them.", "structure": {"cell": {"a": 4.893, "c": 5.215}, "sites": [["Ta", "2c", "1/3", "2/3", 0], ["Ta", "2e", 0, 0, 0.2477], ["Cr", "3g", 0.5, 0, 0.5]], "relaxed_in": "r²SCAN", "before_relaxation": {"source": "a calculated one from the Alexandria database", "space_group": "P6/mmm", "cell": {"a": 4.899, "c": 5.253}, "sites": [["Ta", "2c", "1/3", "2/3", 0], ["Ta", "2e", 0, 0, 0.2485], ["Cr", "3g", 0.5, 0, 0.5]]}}, "values": {"formation_energy_eV_per_atom": 0.065, "energy_above_hull_meV_per_atom": 71, "cohesive_energy_eV_per_atom": 5.98, "band_gap_eV": 0.0, "states_at_fermi_level_per_eV_per_atom": 0.71, "unenhanced_sommerfeld_coefficient_mJ_per_K2_per_mol_of_atoms": 1.67, "density_g_per_cm3": 13.51, "volume_Å3_per_atom": 15.45, "magnetic_order": "ferrimagnetic", "kind_of_order_is_decided_in_this_method": false, "net_moment_μB_per_formula_unit": 0.24, "formation_energy_with_spin_orbit_eV_per_atom": 0.06, "band_gap_with_spin_orbit_eV": 0.0, "states_at_fermi_level_with_spin_orbit_per_eV_per_atom": 0.74, "dimensions_of_bonding": 3, "is_polar": false, "nearest_neighbours_Å": {"Cr–Cr": 2.45, "Ta–Ta": 2.58}, "neighbours": {"Ta1": "9 Ta (3 at 2.83 and 6 at 3.11 Å) and 6 Cr at 2.97 Å", "Ta2": "8 Ta (1 at 2.58, 1 at 2.63 and 6 at 3.11 Å) and 6 Cr at 2.78 Å", "Cr": "4 Cr at 2.45 Å and 8 Ta (4 at 2.78 and 4 at 2.97 Å) [icosahedron]"}, "lowest_mixture_of_other_formulas": [{"formula": "Ta", "space_group": "P-42_1m", "share_of_atoms": 0.571, "formation_energy_eV_per_atom": -0.01, "lies_below_the_elements_reference": true, "structure_is_from": "the Materials Project"}, {"formula": "Cr", "share_of_atoms": 0.429}], "energy_above_that_mixture_meV_per_atom": 71}, "notes_on_the_results": {"notes": ["Another order lies about as low in the rougher runs, and the net moment is small, so the kind of order isn't decided.", "The relaxed crystal is itself among the listed phases, one from Alexandria."]}, "run_times": {"relaxation_and_ground_state": ["The learned potential PET-OMat, first guess at the structure, which DFT may not use (7 atoms): 7 s on 4 vCPUs (Intel Xeon).", "r²SCAN single point, 19 runs: from 4 s (7 atoms, 392 k-points, light settings) to 2.2 min (14 atoms, 224 k-points, spin-polarised, light settings) on 4 vCPUs, summing to 11 min.", "r²SCAN single point (14 atoms, 196 k-points, spin-polarised, light settings): 13 s on 16 vCPUs (AMD EPYC).", "r²SCAN relaxation, 3 runs (7 atoms, 448 k-points, spin-polarised): from 21 s to 31 s (both of those: 5 steps) on 4 vCPUs (Intel Xeon), summing to 80 s.", "r²SCAN relaxation, 2 runs (spin-polarised): 4 s (7 atoms, 448 k-points, 6 steps) and 9 s (14 atoms, 500 k-points, 10 steps) on one H100 GPU.", "r²SCAN relaxation, 2 runs (7 atoms, 448 k-points, spin-polarised): 18 s (5 steps) and 26 s (9 steps) on 16 vCPUs.", "r²SCAN single point, 4 runs (spin-polarised): from 41 s (7 atoms, 5×5×5 k-mesh) to 3.1 min (14 atoms, 224 k-points, light settings) on 4 vCPUs, summing to 8.2 min.", "r²SCAN single point (14 atoms, 256 k-points, spin-polarised, light settings): 35 s on 16 vCPUs (AMD EPYC).", "r²SCAN single point with band energies (7 atoms, 10×10×10 k-mesh, bands at 332 k-points, spin-polarised): 4 s on one H100 GPU.", "r²SCAN single point with density of states (7 atoms, 180 k-points, 1,440-point k-mesh for the density of states, spin-polarised): 18 s on 4 vCPUs (AMD EPYC 9R45).", "r²SCAN+SOC single point with density of states (7 atoms, 180 k-points, 1,440-point k-mesh for the density of states): 61 s on 16 vCPUs (AMD EPYC).", "Together these used 2.1 vCPU-hours and 16 s of an H100."]}}